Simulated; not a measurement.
{"formula": "Ag2HgSiTe2Se2", "space_group": "Fmm2", "property": "piezoelectric response", "method": {"name": "r²SCAN+rVV10, from the Berry phases and stresses of strained cells, the Born charges and the vibrations at Γ, at 0 K, with the response to a field in r²SCAN", "program": "dft", "known_error": "In our tests of r²SCAN on three crystals like wurtzite, d₃₃ was 2 to 20% from the measured one, and a soft crystal's coefficients, or those whose electrons' and atoms' parts largely cancel, can be much further off."}, "notes": ["The values leave out spin–orbit coupling.", "The remaining notes are on the crystal's structure and ground state.", "r²SCAN+rVV10 puts Cu's and Ag's filled d levels too high, so such a compound's gap is typically 0.6 to 1.1 eV too narrow, and can close."], "caution": "Some of these results are doubtful; see the notes after them.", "values": {"largest_longitudinal_e_C_per_m2": null, "largest_longitudinal_d_pC_per_N": null, "largest_shear_d_pC_per_N": null, "size_of_hydrostatic_d_pC_per_N": null, "largest_longitudinal_g_mV_m_per_N": null, "largest_thickness_coupling_k2_percent": null, "largest_shear_thickness_coupling_k2_percent": null, "largest_clamped_film_e31f_C_per_m2": null, "largest_harvesting_figure_GPa": null, "e_C_per_m2": null, "d_pC_per_N": null}, "structure": {"cell": {"a": 8.542, "b": 8.739, "c": 12.099}, "sites": [["Ag", "8b", 0.25, 0.25, 0], ["Hg", "4a", 0, 0, 0.2464], ["Si", "4a", 0, 0, 0.7229], ["Te", "8c", 0, 0.2215, 0.8571], ["Se", "8d", 0.2218, 0, 0.617]], "relaxed_in": "r²SCAN+rVV10", "starting_structure": "a calculated one from the Open Quantum Materials Database"}, "ground_state": {"method": "r²SCAN+rVV10", "program": "dft", "energy_above_hull_meV_per_atom": 77, "magnetic_order": "none"}, "notes_on_the_results": {"notes": ["No reliable coefficients were found. The lowest vibration at Γ has a frequency of 16i cm⁻¹, which is within its error of zero, so the calculation can't tell whether the crystal would distort. That vibration's kinetic energy is 56% Hg, 23% Ag and 15% Te.", "Its numbers would have been too unsure to count in any case. In r²SCAN+rVV10 the least direct gap is only 0.23 eV, under our limit of 0.3 eV, below which the response to a field may not be converged."]}, "run_times": {"this_property": ["r²SCAN+rVV10 finite-difference Γ-point phonons with their ground state, 2 runs (8 atoms): 72 s (180 k-points) and 6.9 min (768 k-points) on 16 vCPUs (AMD EPYC).", "r²SCAN DFPT permittivity and Born charges with their ground state (8 atoms, 180 k-points, further k-points of its own for the field's response): 3.1 min on 16 vCPUs (Intel Xeon).", "Together these used 3.0 vCPU-hours."]}}